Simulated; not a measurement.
{"formula": "C16H12Ag2N8", "space_group": "P-1", "property": "Seebeck coefficient against doping and temperature", "of": {"carriers": "electrons"}, "method": {"name": "Boltzmann equation at a constant relaxation time, on r²SCAN's bands with spin–orbit coupling and without rVV10", "program": "The DFT code and BoltzTraP2 26.3.1", "known_error": "In our only tests with gaps over 1 eV in r²SCAN, on three oxides and TiCoSb, whose gaps reach 2.2 eV, it fell short of all 14 measured coefficients, typically by a third."}, "notes": ["BoltzTraP2 interpolated the bands from 95 k-points that symmetry leaves distinct, and misses further points near the edges by about 1 meV.", "Each mass is that of one parabolic band with as many electrons and the same conductivity or Seebeck coefficient.", "The values without an axis are for grains of all orientations side by side. In so low a symmetry the axes are the conductivity's principal ones, which are found anew at each doping and temperature.", "While one sign of carrier conducts, the coefficient depends on how the relaxation time changes with energy, and not on its length. The second set of values has scattering in proportion to the density of states, which in doped crystals missed measurements by more, nearly always falling short, and sometimes had the wrong sign.", "The highest power factor is sought among the dopings of 10¹⁷ to 10²¹ per cm³ that give the coefficient the carriers' own sign, and leave the Fermi level within 0.5 eV of the gap.", "Doping only moves the Fermi level in the static crystal's bands, which is crude at 10²¹ per cm³. Phonon drag and polarons are left out, and whether the crystal can be so doped or so heated isn't calculated.", "The remaining notes are on the crystal's structure and ground state.", "The gap in r²SCAN+rVV10 is typically 20 to 30% too narrow, by our tests."], "caution": "Some of these results are doubtful; see the notes after them.", "values": {"net_doping_per_cm3": [1e+18, 1e+19, 1e+20, 1e+21], "seebeck_coefficient_microvolt_per_K": {"300 K": [-670, -471, -274, -75], "600 K": [-705, -506, -307, -94], "900 K": [-714, -516, -316, -101]}, "seebeck_coefficient_with_scattering_by_density_of_states_microvolt_per_K": {"300 K": [-611, -413, -217, -29], "600 K": [-674, -476, -276, -67], "900 K": [-695, -496, -297, -83]}, "seebeck_coefficient_by_axis_microvolt_per_K": {"best conducting": {"300 K": [-678, -480, -282, -80], "600 K": [-709, -510, -310, -97], "900 K": [-717, -518, -318, -103]}, "second": {"300 K": [-665, -466, -269, -70], "600 K": [-702, -503, -304, -90], "900 K": [-712, -514, -314, -98]}, "third": {"300 K": [-636, -438, -240, -43], "600 K": [-686, -488, -288, -78], "900 K": [-703, -505, -305, -91]}}, "conductivity_over_relaxation_time_1e18_per_ohm_m_s": {"300 K": [0.0031, 0.031, 0.3, 2.0], "600 K": [0.0015, 0.015, 0.14, 1.0], "900 K": [0.00094, 0.0094, 0.092, 0.7]}, "conductivity_over_relaxation_time_by_axis_1e18_per_ohm_m_s": {"best conducting": {"300 K": [0.0056, 0.056, 0.54, 3.8], "600 K": [0.0028, 0.028, 0.27, 2.0], "900 K": [0.0018, 0.018, 0.18, 1.4]}, "second": {"300 K": [0.0027, 0.027, 0.26, 1.7], "600 K": [0.0013, 0.013, 0.12, 0.87], "900 K": [0.00079, 0.0079, 0.077, 0.58]}, "third": {"300 K": [0.00099, 0.0098, 0.09, 0.44], "600 K": [0.00038, 0.0038, 0.036, 0.24], "900 K": [0.00023, 0.0023, 0.022, 0.16]}}, "fermi_level_above_the_conduction_band_bottom_eV": {"300 K": [-0.15, -0.09, -0.03, 0.04], "600 K": [-0.36, -0.24, -0.12, 0.01], "900 K": [-0.58, -0.4, -0.22, -0.02]}, "conductivity_mass_in_electron_masses": {"300 K": [9.0, 9.1, 9.5, 14], "600 K": [19, 19, 20, 27], "900 K": [30, 30, 31, 40]}, "seebeck_mass_in_electron_masses": {"300 K": [3.9, 3.9, 3.8, 2.6], "600 K": [2.6, 2.6, 2.5, 1.7], "900 K": [1.8, 1.8, 1.8, 1.2]}, "highest_power_factor_over_relaxation_time_1e10_W_per_m_K2_s": {"300 K": 2.6, "600 K": 1.8, "900 K": 1.2}, "doping_at_that_power_factor_per_cm3": {"300 K": 3e+20, "600 K": 3e+20, "900 K": 3e+20}, "seebeck_coefficient_at_that_power_factor_microvolt_per_K": {"300 K": -196, "600 K": -201, "900 K": -206}, "gap_of_these_bands_eV": 2.72}, "structure": {"cell": {"a": 7.077, "b": 8.074, "c": 8.192, "alpha": 88.59, "beta": 71.57, "gamma": 72.58}, "sites": [["Ag", "2i", 0.0347, 0.3822, 0.2099], ["C", "2i", 0.1969, 0.8168, 0.4811], ["C", "2i", 0.2298, 0.9724, 0.0146], ["C", "2i", 0.2762, 0.6655, 0.0066], ["C", "2i", 0.3437, 0.805, 0.9361], ["C", "2i", 0.3556, 0.6498, 0.4893], ["C", "2i", 0.3613, 0.2597, 0.7294], ["C", "2i", 0.434, 0.3876, 0.6122], ["C", "2i", 0.4814, 0.2183, 0.2117], ["N", "2i", 0.1338, 0.1115, 0.0794], ["N", "2i", 0.2147, 0.5534, 0.0705], ["N", "2i", 0.2934, 0.5376, 0.6007], ["N", "2i", 0.335, 0.2348, 0.3336], ["H", "2i", 0.0402, 0.803, 0.5249], ["H", "2i", 0.1986, 0.92, 0.5646], ["H", "2i", 0.1909, 0.2992, 0.7783], ["H", "2i", 0.2287, 0.8607, 0.351], ["H", "2i", 0.4183, 0.2487, 0.8399], ["H", "2i", 0.4193, 0.1307, 0.661]], "relaxed_in": "r²SCAN+rVV10", "starting_structure": "a measured one from the Crystallography Open Database"}, "ground_state": {"method": "r²SCAN+rVV10", "program": "dft", "energy_above_hull_meV_per_atom": 315, "magnetic_order": "none"}, "notes_on_the_results": {"notes": ["The electrons are so heavy that they may hop rather than move in bands, which the calculation assumes.", "The bands have a gap of 2.72 eV, against a gap of 2.72 eV without spin–orbit coupling.", "Within 0.3 eV of their bottom, the conduction bands have minima at the zone-boundary point k = (0.5, 0.5, 0) (one valley). Here k is in the reciprocal axes of the conventional cell. Valleys with a barrier of under 15 meV between them count as one.", "The remaining notes are on the crystal's structure and ground state.", "Its volume ends 8% smaller and its cell's c ends 6% shorter than in the measured structure from which it began. The calculation leaves out thermal and zero-point expansion."]}, "run_times": {"this_property": ["r²SCAN single point, 2 runs (38 atoms): 8 s (24 k-points) and 16 s (96 k-points) on 16 vCPUs (AMD EPYC).", "r²SCAN single point with band energies, 3 runs (38 atoms, 24 k-points): from 9 s (bands at 24 k-points) to 15 s (bands at 104 k-points) on 16 vCPUs (AMD EPYC), summing to 37 s.", "r²SCAN+SOC single point with band energies, 2 runs (38 atoms, 24 k-points): 56 s (bands at 52 k-points) and 1.7 min (bands at 71 k-points) on 16 vCPUs (Intel Xeon).", "BoltzTraP2, band interpolation and Boltzmann transport (38 atoms, 11 bands, 95 irreducible k-points): 5 s on 4 vCPUs (AMD EPYC).", "BoltzTraP2, band interpolation and search for valleys (38 atoms, 11 bands, 95 irreducible k-points): 2 s on 4 vCPUs (AMD EPYC).", "Together these used 59 vCPU-minutes."]}}